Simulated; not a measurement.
{"series": "Ions by the loss of X from BBrX2, in the gas", "what_changes": "the ligand X", "about": "These values are gathered from the members' own records, and the series may have further members that aren't given here. A pair of members is compared in the methods that have both. The methods disagree on it if two put it in opposite orders, each by more than any stated margin, and it's otherwise too close to tell if one is within that margin. Signs are counted likewise. A percentage is null where the mean size is within the margin. Agreement between methods doesn't show that they're right.", "quantities": [{"quantity": "the threshold at 0 K of dissociative attachment, with the electron on what is lost, in eV", "methods_and_checks": ["A threshold is the least energy that an electron has to bring for the parts at rest, with no barrier or resonance calculated, and a negative one means that the step gives out energy. Single points in PySCF, in a triple-zeta basis with diffuse functions (quadruple zeta for CCSD(T)), on ωB97X-D3(BJ) structures, with a shared spin–orbit shift and, unless the value is vertical, zero-point energy. A member may never have been made. Each ion has the lowest form that any start reached. Other isomers weren't searched for, and may lie lower. Thresholds of attachment aren't checked against measurements."], "members": [{"member": "e⁻ + BH2Br → BHBr + H⁻ (X = H)", "ωB97M-V": 3.72, "PBE0-D3(BJ)": 3.67, "r²SCAN-D4": 3.53, "B2GP-PLYP-D3(BJ)": 3.85, "CCSD(T)": 3.7}, {"member": "e⁻ + BMe2Br → BMeBr + CH3⁻ (X = Me)", "ωB97M-V": 4.5, "PBE0-D3(BJ)": 4.43, "r²SCAN-D4": 4.25, "B2GP-PLYP-D3(BJ)": 4.43, "CCSD(T)": 4.38}, {"member": "e⁻ + BF2Br → BFBr + F⁻ (X = F)", "ωB97M-V": 3.9, "PBE0-D3(BJ)": 3.77, "r²SCAN-D4": 3.71, "B2GP-PLYP-D3(BJ)": 3.76, "CCSD(T)": 3.83}, {"member": "e⁻ + BCl2Br → BClBr + Cl⁻ (X = Cl)", "ωB97M-V": 1.56, "PBE0-D3(BJ)": 1.47, "r²SCAN-D4": 1.34, "B2GP-PLYP-D3(BJ)": 1.47, "CCSD(T)": 1.49}, {"member": "e⁻ + BBrI2 → BBrI + I⁻ (X = I)", "ωB97M-V": 0.44, "PBE0-D3(BJ)": 0.39, "r²SCAN-D4": 0.22, "B2GP-PLYP-D3(BJ)": 0.44, "CCSD(T)": 0.35}], "agreement": {"margin": 0.05, "all methods": {"on_each_member's_sign": {"agree": 5, "disagree": 0}, "on_each_pair's_order": {"agree": 9, "disagree": 1}}, "PBE0-D3(BJ) against ωB97M-V": {"on_each_member's_sign": {"agree": 5, "disagree": 0}, "on_each_pair's_order": {"agree": 10, "disagree": 0}, "mean_difference": -0.078, "mean_absolute_difference_as_percent_of_the_mean_size": 2.8, "mean_absolute_difference_in_changes_between_members_as_percent_of_their_mean_size": 1.9}, "r²SCAN-D4 against ωB97M-V": {"on_each_member's_sign": {"agree": 5, "disagree": 0}, "on_each_pair's_order": {"agree": 10, "disagree": 0}, "mean_difference": -0.214, "mean_absolute_difference_as_percent_of_the_mean_size": 7.6, "mean_absolute_difference_in_changes_between_members_as_percent_of_their_mean_size": 1.4}, "B2GP-PLYP-D3(BJ) against ωB97M-V": {"on_each_member's_sign": {"agree": 5, "disagree": 0}, "on_each_pair's_order": {"agree": 9, "disagree": 1}, "mean_difference": -0.034, "mean_absolute_difference_as_percent_of_the_mean_size": 3.0, "mean_absolute_difference_in_changes_between_members_as_percent_of_their_mean_size": 6.0}, "CCSD(T) against ωB97M-V": {"on_each_member's_sign": {"agree": 5, "disagree": 0}, "on_each_pair's_order": {"agree": 10, "disagree": 0}, "mean_difference": -0.074, "mean_absolute_difference_as_percent_of_the_mean_size": 2.6, "mean_absolute_difference_in_changes_between_members_as_percent_of_their_mean_size": 2.1}}}, {"quantity": "the threshold at 0 K of dissociative ionisation, in eV", "methods_and_checks": ["A threshold is the least energy that an electron has to bring for the parts at rest, with no barrier or resonance calculated, and a negative one means that the step gives out energy. Single points in PySCF, in a triple-zeta basis with diffuse functions (quadruple zeta for CCSD(T)), on ωB97X-D3(BJ) structures, with a shared spin–orbit shift and, unless the value is vertical, zero-point energy. A member may never have been made. Each ion has the lowest form that any start reached. Other isomers weren't searched for, and may lie lower. The check that follows covers only the members that are marked as within it. On 16 measured thresholds of dissociative ionisation (of halomethanes, three hydrides and three carbonyls), ωB97M-V is off by a mean of 0.25 eV (2.1%), which passes the limit of 3% that was set beforehand, as do its trends."], "members": [{"member": "e⁻ + BH2Br → BHBr⁺ + H + 2 e⁻ (X = H)", "ωB97M-V": 11.83, "PBE0-D3(BJ)": 11.85, "r²SCAN-D4": 11.86, "B2GP-PLYP-D3(BJ)": 11.78, "CCSD(T)": 11.86}, {"member": "e⁻ + BMe2Br → BMeBr⁺ + CH3 + 2 e⁻ (X = Me)", "ωB97M-V": 11.04, "PBE0-D3(BJ)": 11.05, "r²SCAN-D4": 10.85, "B2GP-PLYP-D3(BJ)": 10.96, "CCSD(T)": 11.08}, {"member": "e⁻ + BF2Br → BFBr⁺ + F + 2 e⁻ (X = F)", "ωB97M-V": 14.81, "PBE0-D3(BJ)": 14.79, "r²SCAN-D4": 14.85, "B2GP-PLYP-D3(BJ)": 14.78, "CCSD(T)": 14.86}, {"member": "e⁻ + BCl2Br → BClBr⁺ + Cl + 2 e⁻ (X = Cl)", "ωB97M-V": 12.25, "PBE0-D3(BJ)": 12.31, "r²SCAN-D4": 12.27, "B2GP-PLYP-D3(BJ)": 12.16, "CCSD(T)": 12.24}, {"member": "e⁻ + BBrI2 → BBrI⁺ + I + 2 e⁻ (X = I)", "ωB97M-V": 10.22, "PBE0-D3(BJ)": 10.39, "r²SCAN-D4": 10.29, "B2GP-PLYP-D3(BJ)": 10.23, "CCSD(T)": 10.23}], "agreement": {"margin": 0.05, "all methods": {"on_each_member's_sign": {"agree": 5, "disagree": 0}, "on_each_pair's_order": {"agree": 10, "disagree": 0}}, "PBE0-D3(BJ) against ωB97M-V": {"on_each_member's_sign": {"agree": 5, "disagree": 0}, "on_each_pair's_order": {"agree": 10, "disagree": 0}, "mean_difference": 0.048, "mean_absolute_difference_as_percent_of_the_mean_size": 0.5, "mean_absolute_difference_in_changes_between_members_as_percent_of_their_mean_size": 4.1}, "r²SCAN-D4 against ωB97M-V": {"on_each_member's_sign": {"agree": 5, "disagree": 0}, "on_each_pair's_order": {"agree": 10, "disagree": 0}, "mean_difference": -0.006, "mean_absolute_difference_as_percent_of_the_mean_size": 0.6, "mean_absolute_difference_in_changes_between_members_as_percent_of_their_mean_size": 5.2}, "B2GP-PLYP-D3(BJ) against ωB97M-V": {"on_each_member's_sign": {"agree": 5, "disagree": 0}, "on_each_pair's_order": {"agree": 10, "disagree": 0}, "mean_difference": -0.048, "mean_absolute_difference_as_percent_of_the_mean_size": 0.4, "mean_absolute_difference_in_changes_between_members_as_percent_of_their_mean_size": 2.4}, "CCSD(T) against ωB97M-V": {"on_each_member's_sign": {"agree": 5, "disagree": 0}, "on_each_pair's_order": {"agree": 10, "disagree": 0}, "mean_difference": 0.024, "mean_absolute_difference_as_percent_of_the_mean_size": 0.2, "mean_absolute_difference_in_changes_between_members_as_percent_of_their_mean_size": 1.4}}}, {"quantity": "the threshold at 0 K of dissociative attachment, with the electron on what remains, in eV", "methods_and_checks": ["A threshold is the least energy that an electron has to bring for the parts at rest, with no barrier or resonance calculated, and a negative one means that the step gives out energy. Single points in PySCF, in a triple-zeta basis with diffuse functions (quadruple zeta for CCSD(T)), on ωB97X-D3(BJ) structures, with a shared spin–orbit shift and, unless the value is vertical, zero-point energy. A member may never have been made. Each ion has the lowest form that any start reached. Other isomers weren't searched for, and may lie lower. Thresholds of attachment aren't checked against measurements."], "members": [{"member": "e⁻ + BH2Br → BHBr⁻ + H (X = H)", "ωB97M-V": 3.53, "PBE0-D3(BJ)": 3.53, "r²SCAN-D4": 3.56, "B2GP-PLYP-D3(BJ)": 3.61, "CCSD(T)": 3.47}, {"member": "e⁻ + BMe2Br → BMeBr⁻ + CH3 (X = Me)", "ωB97M-V": 3.69, "PBE0-D3(BJ)": 3.74, "r²SCAN-D4": 3.58, "B2GP-PLYP-D3(BJ)": 3.69, "CCSD(T)": 3.54}, {"member": "e⁻ + BF2Br → BFBr⁻ + F (X = F)", "ωB97M-V": 5.48, "PBE0-D3(BJ)": 5.55, "r²SCAN-D4": 5.62, "B2GP-PLYP-D3(BJ)": 5.57, "CCSD(T)": 5.46}, {"member": "e⁻ + BCl2Br → BClBr⁻ + Cl (X = Cl)", "ωB97M-V": 3.57, "PBE0-D3(BJ)": 3.67, "r²SCAN-D4": 3.66, "B2GP-PLYP-D3(BJ)": 3.61, "CCSD(T)": 3.42}, {"member": "e⁻ + BBrI2 → BBrI⁻ + I (X = I)", "ωB97M-V": 1.52, "PBE0-D3(BJ)": 1.76, "r²SCAN-D4": 1.68, "B2GP-PLYP-D3(BJ)": 1.72, "CCSD(T)": 1.43}], "agreement": {"margin": 0.05, "all methods": {"on_each_member's_sign": {"agree": 5, "disagree": 0}, "on_each_pair's_order": {"agree": 7, "disagree": 1, "too_close_to_tell": 2}}, "PBE0-D3(BJ) against ωB97M-V": {"on_each_member's_sign": {"agree": 5, "disagree": 0}, "on_each_pair's_order": {"agree": 9, "disagree": 0, "too_close_to_tell": 1}, "mean_difference": 0.092, "mean_absolute_difference_as_percent_of_the_mean_size": 2.6, "mean_absolute_difference_in_changes_between_members_as_percent_of_their_mean_size": 6.6}, "r²SCAN-D4 against ωB97M-V": {"on_each_member's_sign": {"agree": 5, "disagree": 0}, "on_each_pair's_order": {"agree": 7, "disagree": 1, "too_close_to_tell": 2}, "mean_difference": 0.062, "mean_absolute_difference_as_percent_of_the_mean_size": 3.0, "mean_absolute_difference_in_changes_between_members_as_percent_of_their_mean_size": 8.0}, "B2GP-PLYP-D3(BJ) against ωB97M-V": {"on_each_member's_sign": {"agree": 5, "disagree": 0}, "on_each_pair's_order": {"agree": 9, "disagree": 0, "too_close_to_tell": 1}, "mean_difference": 0.082, "mean_absolute_difference_as_percent_of_the_mean_size": 2.3, "mean_absolute_difference_in_changes_between_members_as_percent_of_their_mean_size": 5.6}, "CCSD(T) against ωB97M-V": {"on_each_member's_sign": {"agree": 5, "disagree": 0}, "on_each_pair's_order": {"agree": 9, "disagree": 0, "too_close_to_tell": 1}, "mean_difference": -0.094, "mean_absolute_difference_as_percent_of_the_mean_size": 2.6, "mean_absolute_difference_in_changes_between_members_as_percent_of_their_mean_size": 4.3}}}]}